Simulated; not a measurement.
{"formula": "CaCuF4", "space_group": "Pnc2", "property": "effective masses", "method": {"name": "r²SCAN without spin–orbit coupling or phonons, as the bare bands' conductivity masses, averaged over each edge's carriers at 300 K", "program": "The DFT code and BoltzTraP2 26.3.1"}, "notes": ["A carrier's mass is the harmonic mean over directions.", "The distance to the next band is the least at one k-point, among the states within 0.1 eV of the edge.", "A density-of-states mass is that of one band with both spins which would hold as many carriers.", "The moments are held in their order, which a real crystal may have lost at 300 K. Another order, even of nearly the same energy, can halve or double a heavy mass.", "Values are capped at 50 mₑ. A heavier mass is only rough, and the interpolation's noise can make it far too light.", "Coordinates of k are in the reciprocal axes of the conventional cell.", "The remaining notes are on the crystal's structure and ground state.", "r²SCAN can choose the wrong magnetic order, or give one to a crystal that really has none."], "caution": "Some of these results are doubtful; see the notes after them.", "structure": {"cell": {"a": 5.184, "b": 5.406, "c": 5.339}, "sites": [["Ca", "2a", 0, 0, 0], ["Cu", "2b", 0.5, 0, 0.4088], ["F", "4c", 0.2027, 0.1772, 0.3481], ["F", "4c", 0.2999, 0.7191, 0.1834]], "relaxed_in": "r²SCAN", "starting_structure": "a calculated one from the Alexandria database"}, "values": {"electron_mass_mₑ": 4.8, "electron_masses_by_direction_mₑ": {"along c": 3.3, "along a": 6.3, "along b": 6.3}, "electron_density_of_states_mass_mₑ": 2.8, "effective_density_of_conduction_states_at_300_K_per_cm3": 1.2e+20, "conduction_bottom_at": "zone-boundary point k = (0.5, 0, 0)", "distance_to_the_next_conduction_band_of_its_spin_eV": 0.21, "distance_to_the_conduction_bottom_of_the_other_spin_eV": 3.59, "hole_mass_mₑ": 4.4, "hole_masses_by_direction_mₑ": {"along c": 2.3, "along b": 4.2, "along a": "over 50"}, "hole_density_of_states_mass_mₑ": 5.0, "effective_density_of_valence_states_at_300_K_per_cm3": 2.8e+20, "valence_top_at": "Γ", "distance_to_the_next_valence_band_of_its_spin_eV": 0.37, "distance_to_the_valence_top_of_the_other_spin_eV": 0.68}, "ground_state": {"method": "r²SCAN", "program": "dft", "energy_above_hull_meV_per_atom": 83, "magnetic_order": "ferromagnetic", "kind_of_order_is_decided_in_this_method": false}, "notes_on_the_results": {"notes": ["The valence band comes within 0.02 eV of its top at the zone-boundary point k = (0.5, 0, 0) too.", "Holes, whose edge lies at Γ: 2.26 mₑ along c, 4.25 along b and 880 along a, with a harmonic mean of 4.42. Their band comes within 0.02 eV of that edge at the zone-boundary point k = (0.5, 0, 0), where the gap counts as direct. Their density-of-states mass, that of one band with both spins which would hold as many carriers as all their valleys do, is 5.02 mₑ. At the edge's own wavevector, the next band of its spin lies 0.62 eV lower. Among the states within 0.1 eV of the edge, that vertical distance falls to about 0.37 eV. The other spin's edge lies about 0.68 eV lower.", "The gap of these bands, 0.85 eV, is well under HSE06's, 3.98, but HSE06 can overstate the gaps of such compounds, so either may be the nearer.", "The remaining notes are on the crystal's structure and ground state.", "The crystal's relaxation moved far from the starting structure.", "The crystal lies 83 meV per atom above another structure of this formula, a measured one (COD 1534090) in space group I4/mcm.", "The magnetic order is undecided, since the lowest states are too close to rank with confidence.", "The gap depends on the order: in r²SCAN and on the same k-points, another state, with opposed spins and no net moment, has a gap that is 0.07 eV wider.", "Without a U, the gap in r²SCAN of a compound with moments on an open d shell can be several times too narrow."], "on_the_method": {"known_error": "We have no test on magnets or on bands as narrow as its electrons' and holes', whose masses depend strongly on the functional, and whose real carriers often hop as small polarons."}}, "run_times": {"this_property": ["r²SCAN single point with band energies, 5 runs (12 atoms, 256 k-points, spin-polarised): from 14 s (bands at 34 k-points) to 48 s (bands at 320 k-points) on 16 vCPUs (AMD EPYC), summing to 2.6 min.", "r²SCAN single point with band energies (12 atoms, 256 k-points, bands at 1 k-point, spin-polarised): 31 s on 4 vCPUs (AMD EPYC).", "BoltzTraP2, band interpolation and Boltzmann transport (12 atoms, 4 bands, 321 irreducible k-points): 7 s on 4 vCPUs (AMD EPYC).", "Together these used 44 vCPU-minutes."]}}